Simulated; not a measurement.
{"formula": "KMgAlSb2", "space_group": "C2/m", "property": "Mössbauer parameters", "of": {"nucleus": "121Sb"}, "method": {"name": "r²SCAN+rVV10", "program": "dft", "known_error": "In our tests its isomer shifts missed 16 measured ones by 0.5 mm/s on average, and its quadrupole couplings missed 83 measured ones of various elements, three of them Sb's, by 10% in the median."}, "notes": ["The parameters are for atoms at rest. Velocities are for the γ ray of 37.13 keV. The coupling is eQVzz, for the ground level's tabulated quadrupole moment Q of −543 mb (Stone, IAEA, INDC(NDS)-0833, 2021). A site's number counts its element's sites in the structure's order.", "The isomer shift is against InSb, from the density at the nucleus by a straight line that is fitted to the measured shifts of 16 sites. In our tests that line put InSb itself at +0.47 mm/s, and not at zero. How well it ranks similar crystals hasn't been tested.", "Spin–orbit coupling is left out, which can move the gradients at and beside Sb. In our tests it moved some heavy elements' by next to nothing, and Bi's in Bi₂Se₃ by over half.", "The remaining notes are on the crystal's structure and ground state.", "Without spin–orbit coupling, a narrow gap in r²SCAN+rVV10 of a compound of Sb, Te, Hg or Tl can be too wide as well as too narrow.", "With spin–orbit coupling a gap in r²SCAN+rVV10 is usually too narrow, so it needn't be nearer the real one than the gap without."], "structure": {"cell": {"a": 14.619, "b": 4.457, "c": 11.337, "beta": 122.9}, "sites": [["K", "4i", 0.177, 0, 0.1344], ["Mg", "4i", 0.3553, 0, 0.5819], ["Al", "4i", 0.0374, 0, 0.6894], ["Sb", "4i", 0.1582, 0, 0.576], ["Sb", "4i", 0.4439, 0, 0.1606]], "relaxed_in": "r²SCAN+rVV10", "starting_structure": "a calculated one from the Alexandria database"}, "values": {"sites": {"Sb1": {"isomer_shift_mm_per_s": 1.31, "quadrupole_coupling_mm_per_s": 6.69, "Vzz_1e21_V_per_m2": -15.3, "asymmetry": 0.63, "Vzz_axis": "along b"}, "Sb2": {"isomer_shift_mm_per_s": 0.5, "quadrupole_coupling_mm_per_s": -6.77, "Vzz_1e21_V_per_m2": 15.4, "asymmetry": 0.64, "Vzz_axis": "along b"}}, "mean_isomer_shift_mm_per_s": 0.91}, "ground_state": {"method": "r²SCAN+rVV10", "program": "dft", "energy_above_hull_meV_per_atom": 54, "magnetic_order": "none"}, "notes_on_the_results": {"notes": ["By Löwdin's projections, Sb1's valence shell holds 1.62 s and 4.42 p electrons, of which the p orbital along the axis of Vzz holds 1.65 electrons, and the two across it 1.39 each on average; Sb2's valence shell holds 1.63 s and 4.14 p electrons, of which the p orbital along the axis of Vzz holds 1.16 electrons, and the two across it 1.49 each on average. These counts move charge from anions to cations, so they compare only between sites with like neighbours, and to about 0.03 electron. In our tests such counts followed large changes of a gradient, but not always those of about 10%. In a few test crystals an s electron was worth about −19 mm/s of shift, and a p electron +1."]}, "run_times": {"this_property": ["r²SCAN+rVV10 single point with electric field gradients (10 atoms, 120 k-points): 32 s on 4 vCPUs (Intel Xeon).", "r²SCAN+rVV10 single point (10 atoms, 120 k-points): 36 s on 4 vCPUs (Intel Xeon).", "Together these used 4.5 vCPU-minutes."]}}